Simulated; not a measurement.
{"formula": "Hf2Ni9As", "space_group": "P4/mmm", "property": "orbital make-up of the electronic states", "method": {"name": "r²SCAN, with Löwdin's projections of the states", "program": "our DFT code", "known_error": "In our tests on 61 crystals, our DFT code and VASP agreed within 0.05 eV on a centre and 1 point on a share nine times in ten, but another choice of orbitals often changes a share by 10 to 60% of itself, and typically moves a centre by 0.1 eV, or by 0.3 for an early metal's d and 0.7 for a metal's p."}, "notes": ["Our DFT code projects the states on free atoms' orbitals, made orthogonal by Löwdin's method, and our own script averages over energy, so counts and shares are approximate.", "A shell's centre is the mean energy of the middle 80% of its filled states, over all its element's atoms, and its marks are the means around their 10% and 90% points. Its count includes its share of the bonds, so a formally empty shell has one too.", "Energies are from the Fermi level, and states are counted down to −12 eV, or −17 for Hf 5d, As 4s and As 4p. A shell may have gaps between its marks, so its centre is a mean and needn't be a level. Weight in a distant band can pull a mark far out, and the centre too.", "Densities of states are of both spins, and are converged to about 5%, except beside narrow peaks and in dips. Those at the Fermi level are averaged over about 0.1 eV, so beside a steep edge they take in its tail.", "The rest of the states lies in shells that aren't named, such as most elements' outer s, or in no orbital, as between the atoms. Most metals' empty p shells aren't projected on, so their neighbours' counts and shares take in part of that weight.", "These states are calculated without spin–orbit coupling, which would split Hf 5d."], "structure": {"cell": {"a": 3.657, "c": 10.879}, "sites": [["Hf", "2g", 0, 0, 0.3297], ["Ni", "1c", 0.5, 0.5, 0], ["Ni", "2e", 0, 0.5, 0.5], ["Ni", "2h", 0.5, 0.5, 0.3276], ["Ni", "4i", 0, 0.5, 0.1569], ["As", "1a", 0, 0, 0]], "relaxed_in": "r²SCAN", "starting_structure": "a calculated one from the Alexandria database"}, "values": {"filled_shells": {"Hf 5d": {"electrons_per_atom": 3.2, "centre_eV": -3.5, "lower_mark_eV": -5.3, "upper_mark_eV": -1.5}, "Ni 3d": {"electrons_per_atom": 8.9, "centre_eV": -2.24, "lower_mark_eV": -3.9, "upper_mark_eV": -0.9}, "As 4s": {"electrons_per_atom": 1.7, "centre_eV": -12.78, "lower_mark_eV": -14.0, "upper_mark_eV": -5.8}, "As 4p": {"electrons_per_atom": 3.8, "centre_eV": -5.74, "lower_mark_eV": -7.7, "upper_mark_eV": -2.1}}, "states_at_the_fermi_level_per_eV_per_atom": 0.32, "mean_states_per_eV_per_atom_in_ranges_from_the_fermi_level": {"−1.5 to 0 eV": 1.26, "−0.3 to 0 eV": 0.25, "0 to 0.3 eV": 0.49, "0 to 1.5 eV": 0.57}, "shares_at_the_fermi_level_percent": {"Ni 3d": 73, "As 4p": 16, "Hf 5d": 5, "the rest": 6}, "states_at_the_fermi_level_per_eV_per_atom_of_its_element": {"Hf 5d": 0.093, "Ni 3d": 0.31, "As 4s": 0.017, "As 4p": 0.6}}, "ground_state": {"method": "r²SCAN", "program": "our DFT code", "energy_above_hull_meV_per_atom": 51, "magnetic_order": "none"}, "notes_on_the_results": {"notes": ["Within 1.5 eV of the Fermi level the density of states, per eV and atom and averaged over about 0.1 eV, is highest (2.98) at the lower end of that range. Within 1.5 eV of the Fermi level it is lowest (0.23) at −0.15 eV."]}, "run_times": {"this_property": ["Our DFT code, r²SCAN single point with density of states (12 atoms, 400 k-points, 1,944-point k-mesh for the density of states): 35 s on 16 vCPUs (AMD EPYC)."]}}